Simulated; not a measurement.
{"formula": "AgAu(CN)4", "space_group": "P2/c", "property": "spin–orbit splittings at the band edges", "method": {"name": "r²SCAN with spin–orbit coupling", "program": "dft", "known_error": "In our tests on 11 semiconductors with no atom heavier than tellurium, r²SCAN's split-off energies were typically 5% under the measured ones (in Carrier and Wei, arXiv:cond-mat/0403409), while its gaps are usually too narrow, and its spin splittings have had only one test against measurement (Sakano et al., arXiv:1205.3005)."}, "notes": ["The bands, and so the gap, were made self-consistent with spin–orbit coupling, with no atom moved.", "The crystal has an inversion, which with time reversal keeps every level twofold, so no band's spins are split.", "Coordinates of k are in the reciprocal axes of the conventional cell.", "The remaining notes are on the crystal's structure and ground state.", "The gap in r²SCAN is typically 20 to 30% too narrow, by our tests."], "values": {"r²SCAN_gap_without_the_coupling_eV": 2.91, "r²SCAN_gap_with_the_coupling_eV": 2.83, "valence_top_at": "zone-boundary point k = (0.5, 0, 0)", "conduction_bottom_at": "near k = (0.12, 0, 0.39)", "valence_spin_splitting_meV": 0, "valence_spin_splitting_coefficient_α_eV_Å": 0, "conduction_spin_splitting_meV": 0, "conduction_spin_splitting_coefficient_α_eV_Å": 0}, "structure": {"cell": {"a": 6.072, "b": 5.245, "c": 13.075, "beta": 109.3}, "sites": [["Ag", "2e", 0, 0.2645, 0.25], ["Au", "2b", 0.5, 0.5, 0], ["C", "4g", 0.3043, 0.4578, 0.095], ["C", "4g", 0.3368, 0.2043, 0.9109], ["N", "4g", 0.1916, 0.4282, 0.1498], ["N", "4g", 0.2477, 0.0266, 0.8628]], "relaxed_in": "r²SCAN", "starting_structure": "a calculated one from the Materials Cloud three-dimensional crystals database, as copied in the data set Massive Atomic Diversity"}, "ground_state": {"method": "r²SCAN", "program": "dft", "energy_above_hull_meV_per_atom": 586, "magnetic_order": "none"}, "notes_on_the_results": {"notes": ["Without the coupling, neither edge is a threefold level that lies clear of the other bands, so no split-off energy is given."]}, "run_times": {"this_property": ["r²SCAN+SOC single point with band energies (20 atoms, 24 k-points, with a search for the band edges over many further k-points): 23 s on 16 vCPUs (AMD EPYC)."]}}